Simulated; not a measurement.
{"what": "The passage of one Au atom through monolayer 1H-WSe₂ with one W vacancy.", "series": ["Metals through monolayer 1H-WSe₂ with one W vacancy (the metal changes)", "Au through openings in monolayer 1H-WSe₂ (the opening changes)", "Au through sheets with one metal vacancy (the sheet changes)"], "method": "Plane-wave PAW DFT in our DFT code, with a smooth cutoff about 450 eV, Gaussian smearing of 0.01 eV, a dipole correction and a search for lower electronic states at each minimum and top. Structures, and every value that names no other method, are from r²SCAN+rVV10 on Γ alone, at its own lattice constant. The values of HSE06+rVV10, rev-vdW-DF2, RPBE are single points at those structures, and not their own minima or saddles. HSE06's rVV10 has our DFT code's own fitted damping. RPBE has no dispersion. Each value under energies includes the change that r²SCAN+rVV10 gave on a Γ-centred 3×3 k-mesh. The periodic cell is neutral, with one guest, and the sheet free-standing, with no substrate, metal film or field. Energies are static, with no zero-point or thermal terms, and with collinear spin and no spin–orbit coupling.", "search": "The learned potential PET-MAD-S 1.6 proposed the structures: it dropped the atom on up to ten spots of each face (or of one, where they're alike) and put it at 16 random places in the sheet, all within 2.5 Å of the defect's middle, and relaxed 1 way through, of which 1 had its minima relaxed in DFT. The minima and tops given here were then relaxed in r²SCAN+rVV10, with every atom free and the cell fixed, the tops by a climbing elastic band. The atom was also dropped into the widest channel, and straight over the potential's best landing, in r²SCAN+rVV10 itself. The path is the lowest over all those hops, which may be joined through copies by symmetry. Hops that looked far lower than the highest weren't climbed. No path was tried on which the atom stays behind in place of one of the sheet's, so a lower route may exist. The landings and the path were chosen on the coarser k-mesh. In choosing the deepest minimum, one more within 0.15 eV of the lowest was also compared on the finer one.", "lab_check": "The barriers are unchecked, as we found no measured one for a metal's passage through a known opening. Against related measurements, mostly on supported sheets or bulk crystals, r²SCAN+rVV10 missed two of our marks. Taking a top under the free atom's energy plus 0.3 eV as passable, it gave 4 of 5 reported outcomes (3 of them inferred with DFT's help), but not the only one that was blocked, Au at bilayer silica. For K on graphene it gave a binding 46% (0.46 eV) stronger, and a height just over 7% lower, than those on graphite, against marks of 25% and 7%. It met our marks on 6 bond lengths in graphene's holes (1.2% off on average; 4 are EXAFS fits of N-doped carbon powders) and on adatoms' sites and magnetism (5 of 6 right, but not Co's site).", "known_errors": "The search can miss a lower path or minimum. A second one, with other random starts and twice the effort, moved 5 of 58 random cases' barriers by over 0.1 eV: one down by 0.4 eV (53%), and four up by 8 to 14%. Another learned potential led DFT to a barrier over 0.1 eV lower in 2 of 27 (by 4 to 5%), and to such a deeper minimum in 1 of 28 (by 7% of its binding). Cells about twice as large moved 10 barriers by 0.05 eV on average (1.5% of their mean, but 45% of the smallest), and their binding energies by up to 7%, though the cases that depend most on the k-mesh weren't among them. In 4 cases VASP, on the same structures, differed by up to 0.02 eV in the barrier (at most 8%) and up to 0.13 eV in the binding energy (29% of that one).", "definitions": "A minimum counts if the guest has pulled none of the sheet's atoms from its place and lies within 3.3 Å of the defect's axis, or else only where no other was found. A landing is the lowest such one that an atom dropped from that side relaxed into, which can lie within the sheet, or at which the proposed paths stopped at over 2.2 Å from the middle on that side, if the way from there has the same top. A barrier is the path's top over that landing, so it leaves out the energy to get away again afterwards. The binding energy is the free atom's and the empty sheet's, less that of the deepest minimum that counts, which needn't lie on the path. A height is over the sheet's middle plane, as that lies about the atom. The solid metal is fcc Au.", "empty_sheet": {"cell": "W26Se54", "unstrained_lattice_constant_A": 3.299, "faces_are_alike": false, "widest_straight_channel_radius_to_the_nuclei_A": 1.87, "cell_moment_muB": {"r²SCAN+rVV10": 0.0, "HSE06+rVV10": 0.0, "rev-vdW-DF2": 0.0, "RPBE": 0.0}, "highest_filled_and_lowest_empty_level_from_the_upper_vacuum_eV": {"r²SCAN+rVV10": [-5.15, -4.73], "HSE06+rVV10": [-5.41, -4.64]}, "about": "This is the lowest form that was found from starts near the plain cut. One whose atoms have hopped to other sites could be lower.", "largest_move_as_the_opening_relaxed_A": 0.28}, "free_atom_moment_muB": {"r²SCAN+rVV10": 1.0, "HSE06+rVV10": 1.0, "rev-vdW-DF2": 1.0, "RPBE": 1.0}, "outcome": "On the way from below the atom meets a trap, out of which it has to climb about 0.3 eV in r²SCAN+rVV10, more than the barrier from that side. A negative barrier means that those single points put the top's structure under the landing's, so that they show no barrier at that structure. In r²SCAN+rVV10 the opening holds the atom 3.0 eV more tightly than the perfect sheet does, so getting away costs more than passing.", "energies": {"barrier_from_above_eV": {"r²SCAN+rVV10": 0.01, "HSE06+rVV10": 0.02, "rev-vdW-DF2": -0.03, "RPBE": 0.0}, "barrier_from_below_eV": {"r²SCAN+rVV10": 0.01, "HSE06+rVV10": 0.02, "rev-vdW-DF2": -0.03, "RPBE": 0.0}, "binding_energy_eV": {"r²SCAN+rVV10": 3.9, "HSE06+rVV10": 4.14, "rev-vdW-DF2": 3.22, "RPBE": 2.11}, "top_over_the_free_atom_eV": {"r²SCAN+rVV10": -3.65, "HSE06+rVV10": -3.85, "rev-vdW-DF2": -3.17, "RPBE": -2.07}, "top_over_the_deepest_minimum_eV": {"r²SCAN+rVV10": 0.25, "HSE06+rVV10": 0.29, "rev-vdW-DF2": 0.05, "RPBE": 0.04}, "deepest_minimum_over_the_solid_metal_eV": {"r²SCAN+rVV10": -0.08}, "top_over_the_solid_metal_eV": {"r²SCAN+rVV10": 0.17}, "deepest_minimum_over_an_adatom_on_the_perfect_sheet_eV": {"r²SCAN+rVV10": -2.95, "HSE06+rVV10": -3.33, "rev-vdW-DF2": -2.36, "RPBE": -1.86}, "top_over_an_adatom_on_the_perfect_sheet_eV": {"r²SCAN+rVV10": -2.7, "HSE06+rVV10": -3.04, "rev-vdW-DF2": -2.3, "RPBE": -1.82}}, "agreement": {"barrier_from_above": "The 4 functionals span 0.05 eV, and differ in sign.", "binding_energy": "The 4 functionals span 2.03 eV (52% of r²SCAN+rVV10's value), and agree on the sign.", "top_over_the_free_atom": "The 4 functionals span 1.78 eV (49% of r²SCAN+rVV10's value), and agree on the sign."}, "landing_from_above": {"height_A": 0.49, "nearest_neighbours_A": {"Se": [2.5, 2.53, 2.53, 2.6], "W": [2.98, 2.99]}, "guest_hirshfeld_moment_muB": 0.02, "guest_bader_charge_e": -0.03, "largest_move_of_a_sheet_atom_A": 0.41, "cell_moment_muB": {"r²SCAN+rVV10": 1.0, "HSE06+rVV10": 1.0, "rev-vdW-DF2": 1.0, "RPBE": 1.0}, "highest_filled_and_lowest_empty_level_from_the_upper_vacuum_eV": {"r²SCAN+rVV10": [-4.9, -4.51], "HSE06+rVV10": [-5.16, -4.39]}}, "landing_from_below": {"height_A": -0.49, "nearest_neighbours_A": {"Se": [2.5, 2.53, 2.53, 2.61], "W": [2.99, 2.99]}, "guest_hirshfeld_moment_muB": 0.02, "guest_bader_charge_e": -0.02, "largest_move_of_a_sheet_atom_A": 0.51, "cell_moment_muB": {"r²SCAN+rVV10": 1.0, "HSE06+rVV10": 1.0, "rev-vdW-DF2": 1.0, "RPBE": 1.0}, "highest_filled_and_lowest_empty_level_from_the_upper_vacuum_eV": {"r²SCAN+rVV10": [-4.96, -4.57], "HSE06+rVV10": [-5.22, -4.45]}}, "deepest_minimum": {"height_A": 0.1, "nearest_neighbours_A": {"Se": [2.47, 2.47, 2.47, 2.48], "W": [2.93, 2.93]}, "guest_hirshfeld_moment_muB": 0.15, "guest_bader_charge_e": 0.06, "largest_move_of_a_sheet_atom_A": 0.44, "cell_moment_muB": {"r²SCAN+rVV10": 3.0, "HSE06+rVV10": 3.0, "rev-vdW-DF2": 3.0, "RPBE": 3.0}, "highest_filled_and_lowest_empty_level_from_the_upper_vacuum_eV": {"r²SCAN+rVV10": [-4.79, -4.43], "HSE06+rVV10": [-5.03, -4.26]}}, "top_of_the_path": {"height_A": 0.37, "nearest_neighbours_A": {"Se": [2.53, 2.55, 2.56, 2.58], "W": [2.91, 3.12, 3.17]}, "guest_hirshfeld_moment_muB": 0.06, "guest_bader_charge_e": -0.02, "largest_move_of_a_sheet_atom_A": 0.36, "cell_moment_muB": {"r²SCAN+rVV10": 1.0, "HSE06+rVV10": 1.0, "rev-vdW-DF2": 1.0, "RPBE": 1.0}, "highest_filled_and_lowest_empty_level_from_the_upper_vacuum_eV": {"r²SCAN+rVV10": [-4.77, -4.5], "HSE06+rVV10": [-4.99, -4.37]}, "energy_of_bending_the_sheet_alone_eV": 0.63}, "path": {"about": "From above to below, in r²SCAN+rVV10, without the finer mesh. Energies count from the landing from above, and the images' include the smearing's entropy.", "steps": [{"minimum_eV": 0.0, "height_A": 0.49, "nearest_neighbours_A": {"Se": [2.5, 2.53, 2.53, 2.6], "W": [2.98, 2.99]}}, {"hop": "climbed", "top_eV": 0.03, "images_height_A": [0.49, 0.37, 0.1, -0.23, -0.49], "images_eV": [0.0, 0.03, -0.23, -0.22, 0.0], "images_cell_moment_muB": [1.0, 1.0, 3.0, 1.0, 1.0], "its_dips_relaxed": [{"minimum_eV": -0.23, "height_A": 0.11, "nearest_neighbours_A": {"Se": [2.47, 2.47, 2.48, 2.48], "W": [2.94, 2.94]}}]}, {"minimum_eV": 0.0, "height_A": -0.49, "nearest_neighbours_A": {"Se": [2.5, 2.53, 2.53, 2.61], "W": [2.99, 2.99]}}], "crosses_this_far_from_the_axis_A": 0.6, "higher_paths_tops_eV": [0.09]}, "structures": {"about": "Cartesian positions in Å, from r²SCAN+rVV10, of the guest and of 24 of the sheet's atoms about its way.", "cell": [[14.846, 8.572, 0.0], [-14.846, 8.572, 0.0], [0.0, 0.0, 17.0]], "empty": ["W 3.34 -0.06 0.00", "Se 4.99 -0.98 1.66", "Se 5.00 -0.96 -1.69", "Se -3.28 1.87 1.69", "Se -3.23 1.89 -1.60", "Se 1.62 -0.92 1.52", "Se 1.77 -1.02 -1.77", "W -1.61 2.90 0.11", "Se 0.00 2.09 1.87", "Se 0.00 1.78 -1.42", "Se -1.66 4.84 1.73", "Se -1.64 4.77 -1.61", "W 1.61 2.90 0.11", "Se 3.28 1.87 1.69", "Se 3.23 1.90 -1.60", "Se 1.67 4.84 1.73", "Se 1.64 4.77 -1.61", "W -1.73 -2.85 -0.11", "Se 0.00 -3.72 1.54", "Se 0.00 -3.79 -1.74", "W 1.73 -2.85 -0.12", "W -3.34 -0.06 0.00", "Se -1.63 -0.92 1.52", "Se -1.76 -1.02 -1.76"], "landing_from_above": ["Au 0.00 0.46 0.56", "W 3.34 -0.08 -0.01", "Se 4.99 -0.99 1.66", "Se 4.99 -0.97 -1.69", "Se -3.29 1.85 1.70", "Se -3.21 1.90 -1.57", "Se 1.71 -1.06 1.63", "Se 1.77 -1.05 -1.73", "W -1.59 2.95 0.16", "Se 0.00 2.43 2.10", "Se 0.00 2.01 -1.53", "Se -1.70 4.92 1.73", "Se -1.65 4.79 -1.59", "W 1.59 2.95 0.16", "Se 3.29 1.85 1.70", "Se 3.21 1.90 -1.57", "Se 1.70 4.92 1.73", "Se 1.65 4.79 -1.59", "W -1.71 -2.95 -0.11", "Se 0.00 -3.81 1.55", "Se 0.00 -3.83 -1.76", "W 1.71 -2.95 -0.11", "W -3.34 -0.08 -0.02", "Se -1.71 -1.06 1.63", "Se -1.77 -1.05 -1.73"], "landing_from_below": ["Au 0.39 -0.23 -0.55", "W 3.36 -0.10 -0.16", "Se 4.97 -0.97 1.59", "Se 5.11 -0.99 -1.73", "Se -3.32 1.92 1.76", "Se -3.30 1.90 -1.55", "Se 1.75 -1.01 1.53", "Se 2.10 -1.21 -2.09", "W -1.70 2.95 0.11", "Se -0.02 2.06 1.73", "Se -0.06 2.01 -1.63", "Se -1.66 4.86 1.74", "Se -1.67 4.80 -1.62", "W 1.60 2.93 0.02", "Se 3.25 1.83 1.57", "Se 3.25 1.92 -1.70", "Se 1.66 4.81 1.69", "Se 1.63 4.81 -1.66", "W -1.74 -2.85 0.01", "Se 0.04 -3.73 1.57", "Se -0.04 -3.77 -1.70", "W 1.76 -2.86 -0.16", "W -3.41 -0.01 0.11", "Se -1.80 -1.01 1.73", "Se -1.78 -0.95 -1.63"], "deepest_minimum": ["Au 0.00 -0.61 0.13", "W 3.46 -0.02 0.02", "Se 5.03 -0.99 1.72", "Se 5.00 -0.99 -1.70", "Se -3.26 1.93 1.62", "Se -3.29 1.90 -1.66", "Se 1.84 -1.02 1.74", "Se 1.74 -0.97 -1.58", "W -1.64 2.97 -0.06", "Se 0.00 1.97 1.57", "Se 0.00 2.07 -1.75", "Se -1.65 4.81 1.65", "Se -1.66 4.84 -1.72", "W 1.64 2.97 -0.06", "Se 3.26 1.93 1.62", "Se 3.29 1.90 -1.66", "Se 1.65 4.81 1.65", "Se 1.66 4.84 -1.72", "W -1.75 -2.96 0.05", "Se 0.00 -3.83 1.69", "Se 0.00 -3.80 -1.61", "W 1.75 -2.96 0.05", "W -3.46 -0.02 0.02", "Se -1.83 -1.02 1.74", "Se -1.74 -0.97 -1.58"], "top_of_the_path": ["Au 0.21 0.44 0.43", "W 3.32 -0.07 0.07", "Se 5.00 -0.99 1.70", "Se 4.93 -0.96 -1.66", "Se -3.27 1.83 1.65", "Se -3.21 1.91 -1.61", "Se 1.75 -1.09 1.72", "Se 1.67 -1.05 -1.63", "W -1.60 2.97 0.13", "Se -0.02 2.40 2.06", "Se 0.01 2.04 -1.55", "Se -1.70 4.91 1.72", "Se -1.64 4.81 -1.61", "W 1.61 2.97 0.15", "Se 3.30 1.89 1.74", "Se 3.22 1.89 -1.54", "Se 1.69 4.92 1.74", "Se 1.66 4.80 -1.59", "W -1.68 -2.95 -0.13", "Se -0.02 -3.83 1.57", "Se 0.01 -3.86 -1.76", "W 1.70 -2.97 -0.08", "W -3.34 -0.10 -0.09", "Se -1.63 -1.01 1.52", "Se -1.79 -1.05 -1.79"]}, "run_times": ["relaxation with r²SCAN+rVV10 in our DFT code (3 atoms): 8 s on 8 vCPUs (AMD EPYC).", "starting structures, relaxed by the learned potential PET-MAD-S 1.6 (80 atoms): 45 s on 4 vCPUs (AMD EPYC).", "r²SCAN+rVV10 relaxations in our DFT code, with searches for lower electronic states, 33 runs (80 to 81 atoms): 159 to 1,409 s each on 16 vCPUs (AMD EPYC, Intel Xeon).", "a search for resting places and paths, by the learned potential PET-MAD-S 1.6 (81 atoms): 237 s on 8 vCPUs (AMD EPYC).", "r²SCAN+rVV10 climbing elastic band in our DFT code, with a search for lower electronic states at its top, 4 runs (81 atoms): 1,831 to 4,646 s each on 16 vCPUs (AMD EPYC, Intel Xeon).", "single points in our DFT code, with searches for lower electronic states, by r²SCAN+rVV10, rev-vdW-DF2, RPBE, 7 runs (1 to 81 atoms): 32 to 1,625 s each on 16 vCPUs (AMD EPYC).", "HSE06+rVV10 single point in our DFT code, started from r²SCAN+rVV10's, with searches for lower electronic states, 6 runs (1 to 81 atoms): 14 to 98 s each on one H200.", "single points in our DFT code, with searches for lower electronic states, by r²SCAN+rVV10 (80 atoms): 273 s on 16 vCPUs (AMD EPYC).", "r²SCAN+rVV10 relaxation of the solid metal in our DFT code (1 atoms): 7 s on 8 vCPUs (AMD EPYC)."]}